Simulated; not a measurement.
{"formula": "Sc3Zr4Al", "space_group": "Immm", "property": "optical response and colour of a metal", "method": {"name": "r²SCAN", "program": "dft", "known_error": "In our tests on 21 metals, its reflectance near 633 nm missed the measured one by 4 percentage points in the median, but by 19 to 28 in copper, TiN and AuAl₂, and in an earlier test by 38 in VN."}, "notes": ["The spectrum is that of independent particles, without local fields or spin–orbit coupling. The free electrons' damping isn't calculated, but taken as 0.1 eV. The transitions between bands are smeared by 0.1 eV, and their lifetimes, which would smooth peaks and dips, are left out.", "A reflectance is a flat surface's at normal incidence, and the colour is that of its mirror reflection in daylight. They and ε are means over polarisations. The film is free-standing and has that mean ε, and the sunlight is AM1.5G. The sphere is far smaller than the wavelength, and a value for a range is a mean over photon energy. The dip is the lowest clear local minimum from 390 to 750 nm, and its place is only rough.", "The lowest plasmon is taken as the first energy at which ε₁ rises through zero with an ε₂ under 2, or under 5 if that zero is sharp. The strongest peak of energy loss can lie far higher. Over 8 eV ε₁ often grazes zero, so the plasmon can be many eV wide, and another zero could have counted. Its energy hasn't been tested against measurement."], "values": {"unscreened_plasma_energy_of_free_electrons_eV": 2.9, "least_unscreened_plasma_energy_over_polarisations_eV": 2.09, "polarisation_of_plasmon_and_onset": "along a", "lowest_plasmon_eV": 14.92, "interband_onset_eV": null, "reflectance_percent": {"450 nm": 58, "550 nm": 56, "633 nm": 56, "650 nm": 56}, "permittivity_at_633_nm": {"ε1": 1.3, "ε2": 25}, "dip_in_reflectance": {"wavelength_nm": 690, "reflectance_percent": 55}, "interband_ε2": {"0.5 eV": 62, "0.75 eV": 44, "1 eV": 30, "1.25 eV": 27, "1.5 eV": 25, "2 eV": 24, "3 eV": 14, "5 eV": 6.4}, "colour_CIELAB": {"L*": 80, "a*": 0, "b*": -2, "C*": 2}, "sunlight_absorbed_by_an_opaque_piece_percent": 41, "daylight_through_a_10_nm_film_percent": 19, "width_of_hyperbolic_range_eV": 0.0, "absorption_of_a_small_sphere_in_water_um2_per_um3": {"400 to 700 nm": 14, "700 to 1350 nm": 5.1}, "mean_interband_ε2_from_800_to_2500_nm": 36}, "structure": {"cell": {"a": 3.388, "b": 5.007, "c": 21.564}, "sites": [["Sc", "2a", 0, 0, 0], ["Sc", "4j", 0.5, 0, 0.138], ["Zr", "4i", 0, 0, 0.2668], ["Zr", "4j", 0.5, 0, 0.394], ["Al", "2c", 0.5, 0.5, 0]], "relaxed_in": "r²SCAN", "starting_structure": "a calculated one from the Alexandria database"}, "ground_state": {"method": "r²SCAN", "program": "dft", "energy_above_hull_meV_per_atom": 67, "magnetic_order": "none"}, "notes_on_the_results": {"notes": ["The free electrons' plasma energy is 2.90 eV (3.9 along a, 2.3 along b and 2.1 along c). The plasmon is given for light polarised along a, where the crystal conducts best. That polarisation's ε₁ first rises through zero at 1.10 eV, but with an ε₂ of 26 that is too damped to count as a plasmon. The lowest zero that is sharp, or has little loss, is the plasmon at 14.92 eV.", "Up to 8 eV, the mean ε₂ of the transitions between bands has a local peak of 4.7 at 7.5 eV. For light polarised along a, the ε₂ of the transitions between bands is already over 1 at 0.3 eV, the lowest energy that is looked at, so no onset is given. A clear window, in which it stays under 1 just above the plasmon, is looked for only where the plasmon lies under 5 eV.", "At 633 nm, depending on the polarisation, it reflects 57% along a, 54% along b and 58% along c, a contrast of 4 points.", "The absorption of a small sphere of it in water has no strong, clear peak between 0.5 and 5 eV, but rises to 83 μm² per μm³ by 5 eV. The sphere's plasmon needs ε₁ near −3.5 and a small ε₂.", "From 0.80 eV to 1.78 eV, ε₁ is negative for one polarisation and positive for another, and that is the widest of several such stretches. But to count as hyperbolic it has to be larger in size than ε₂ in both, and no such range is 0.05 eV wide. Within that stretch it comes nearest at 1.28 eV, where ε is 2.6 + 26i along a, −5.8 + 31i along b and 9.4 + 26i along c."]}, "run_times": {"this_property": ["r²SCAN single point with independent-particle optics (8 atoms, 400 k-points, 131 bands, k·p interpolation between the k-points): 1.9 min on 4 vCPUs (AMD EPYC)."]}}